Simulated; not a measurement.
{"formula": "ErNiBC", "space_group": "P4/nmm", "property": "plasma frequency and Fermi velocity", "method": {"name": "r²SCAN", "program": "Our DFT code and BoltzTraP2 26.3.1", "known_error": "In our tests on 28 metals, its plasma frequencies missed the measured ones by 13% in the median and were mostly too high, most of all in the magnets Fe and FeSn, at 1.7 and 2.6 times the measured."}, "notes": ["BoltzTraP2 interpolated the bands from 196 irreducible k-points. The sums over the Fermi surface are at 300 K, without spin–orbit coupling. The plasma frequency is Drude's, unscreened. All electrons are taken to have one mean free path λ, which isn't calculated. Correlations that make electrons heavier are left out.", "The remaining notes are on the crystal's structure and ground state.", "Er is calculated as trivalent, with its 4f electrons held in the core, so their moment and levels are left out. Its PAW file is pslibrary's, regenerated with an added f projector that was set by agreement with VASP."], "values": {"plasma_frequency_eV": 3.51, "rms_fermi_velocity_1e5_m_per_s": 5.96, "resistivity_times_mean_free_path_1e-16_ohm_m2": 24.8, "lowest_plasma_frequency_eV": 3.5, "highest_plasma_frequency_eV": 3.53, "resistivity_times_mean_free_path_along_best_axis_1e-16_ohm_m2": 23.3, "resistivity_times_mean_free_path_along_worst_axis_1e-16_ohm_m2": 25.7}, "structure": {"origin_choice": 2, "cell": {"a": 3.531, "c": 7.51}, "sites": [["Er", "2c", 0.25, 0.25, 0.336], ["Ni", "2a", 0.75, 0.25, 0], ["B", "2c", 0.25, 0.25, 0.8532], ["C", "2c", 0.25, 0.25, 0.6547]], "relaxed_in": "r²SCAN", "starting_structure": "a calculated one from the Open Quantum Materials Database"}, "ground_state": {"method": "r²SCAN", "program": "our DFT code", "energy_above_hull_meV_per_atom": 0, "magnetic_order_without_4f_moments": "none"}, "notes_on_the_results": {"notes": ["The plasma frequency is 3.50 eV in the ab plane and 3.53 along c, with a root mean square of 3.51. On their own k-mesh, these sums have 0.16 states per eV and atom at the Fermi level.", "The resistivity times λ is 25.7 × 10⁻¹⁶ Ω m² in the ab plane and 23.3 along c, with a harmonic mean of 24.8."]}, "run_times": {"this_property": ["Our DFT code, r²SCAN single point with band energies, 2 runs (8 atoms, 486 k-points): 12 s (bands at 90 k-points) and 16 s (bands at 196 k-points) on 4 vCPUs (AMD EPYC).", "Our DFT code, r²SCAN single point with band energies (8 atoms, 486 k-points, bands at 320 k-points): 9 s on 16 vCPUs (AMD EPYC).", "BoltzTraP2, band interpolation and Boltzmann transport, 2 runs (8 atoms, 6 bands): 8 s (196 irreducible k-points) and 9 s (90 irreducible k-points) on 4 vCPUs (AMD EPYC).", "Together these used 5.4 vCPU-minutes."]}}